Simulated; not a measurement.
{"series": "the step X–H + HF → X–F + H₂ (X is the site's own atom), at the dangling bonds in a stack of GeO₂ on Ge(001)", "what_changes": "the site", "about": "These values are gathered from the members' own records, and the series may have further members that aren't given here. A pair of members is compared in the methods that have both. The methods disagree on it if two put it in opposite orders, each by more than any stated margin, and it's otherwise too close to tell if one is within that margin. Signs are counted likewise. A percentage is null where the mean size is within the margin. Agreement between methods doesn't show that they're right.", "quantities": [{"quantity": "the barrier from the start, in eV", "methods_and_checks": ["Plane-wave PAW DFT, with waves that fade out about a cutoff of 510 eV and end at 561, the one k-point (¼, ¼, ¼) and 0.01 eV of Gaussian smearing. A learned potential proposed each route, and r²SCAN and HSE06 each relaxed its ends and its elastic band, unless a member's note says otherwise. The other hybrids are single points on HSE06's path, and the other functionals on r²SCAN's. Each member has its own lowest route, so the partner atoms can differ, as well as what the series changes. A route has a start and an end. Each is this route's own local minimum, with the reactants or the products side by side, and their lowest form can lie well under it. A site alone was relaxed once from the clean stack's structure, with no search for lower forms. Against 10 measured activation energies of H₂'s reaction with dangling bonds and of the H's loss, with zero-point terms, HSE06 was 0.35 eV off on average (16% of their size). That missed our marks, but beat predicting no change between like cases. The others' mean misses were: HISS 0.36 eV (17%), r²SCAN 0.39 eV (18%). At the Si and Ge of a channel, its barriers counted from H₂ in the gas were on average 0.33 eV too low (21%), and its energies to free an H atom 0.48 eV too high (18%). Some of the measured barriers count from H₂ dissolved in the oxide, which could move that first error by 0.1 eV (6%) either way. Those are all in Si, SiGe, SiC or SiO₂, and no other material's, passivant's or step's energy was checked."], "members": [{"member": "a dangling bond on Ge, backed by three Ge, at H101, 1.5 Å into the Ge from interface 2, Ge(001) under GeO₂", "note": "In r²SCAN another route's start, with the reactants placed otherwise, lies 0.17 eV under this one's, so the barrier from there is that much higher.", "HSE06": 1.78, "HISS": 1.93, "r²SCAN": 1.69, "r²SCAN+rVV10": 1.69, "RPBE": 1.49}, {"member": "a dangling bond on Ge, backed by three Ge, at H98, 0.9 Å into the Ge from interface 1, Ge(001) under GeO₂", "note": "In HSE06 an atom over 5 Å away moves by over 0.4 Å between the ends, so the energies may include a change in the stack itself.", "HSE06": 1.77, "HISS": 1.88, "r²SCAN": 1.7, "r²SCAN+rVV10": 1.71, "RPBE": 1.58}, {"member": "a dangling bond on Ge, backed by three O, at H104, 3.7 Å into the amorphous GeO₂ from interface 2, Ge(001) under GeO₂", "HSE06": 1.9, "HISS": 2.0, "r²SCAN": 1.82, "r²SCAN+rVV10": 1.83, "RPBE": 1.77}, {"member": "a dangling bond on Ge, backed by two Ge and one O, at H99, 0.9 Å into the Ge from interface 1, Ge(001) under GeO₂", "HSE06": 1.74, "HISS": 1.95, "r²SCAN": 1.57, "r²SCAN+rVV10": 1.55, "RPBE": 1.35}], "agreement": {"margin": 0.05, "all methods": {"on_each_member's_sign": {"agree": 4, "disagree": 0}, "on_each_pair's_order": {"agree": 2, "disagree": 1, "too_close_to_tell": 3}}, "HISS against HSE06": {"on_each_member's_sign": {"agree": 4, "disagree": 0}, "on_each_pair's_order": {"agree": 2, "disagree": 0, "too_close_to_tell": 4}, "mean_difference": 0.142, "mean_absolute_difference_as_percent_of_the_mean_size": 7.9, "mean_absolute_difference_in_changes_between_members_as_percent_of_their_mean_size": 75.5}, "r²SCAN against HSE06": {"on_each_member's_sign": {"agree": 4, "disagree": 0}, "on_each_pair's_order": {"agree": 3, "disagree": 0, "too_close_to_tell": 3}, "mean_difference": -0.102, "mean_absolute_difference_as_percent_of_the_mean_size": 5.7, "mean_absolute_difference_in_changes_between_members_as_percent_of_their_mean_size": 63.3}, "r²SCAN+rVV10 against HSE06": {"on_each_member's_sign": {"agree": 4, "disagree": 0}, "on_each_pair's_order": {"agree": 3, "disagree": 0, "too_close_to_tell": 3}, "mean_difference": -0.102, "mean_absolute_difference_as_percent_of_the_mean_size": 5.7, "mean_absolute_difference_in_changes_between_members_as_percent_of_their_mean_size": 83.7}, "RPBE against HSE06": {"on_each_member's_sign": {"agree": 4, "disagree": 0}, "on_each_pair's_order": {"agree": 3, "disagree": 0, "too_close_to_tell": 3}, "mean_difference": -0.25, "mean_absolute_difference_as_percent_of_the_mean_size": 13.9, "mean_absolute_difference_in_changes_between_members_as_percent_of_their_mean_size": 179.6}}}, {"quantity": "the reverse barrier, in eV", "methods_and_checks": ["Plane-wave PAW DFT, with waves that fade out about a cutoff of 510 eV and end at 561, the one k-point (¼, ¼, ¼) and 0.01 eV of Gaussian smearing. A learned potential proposed each route, and r²SCAN and HSE06 each relaxed its ends and its elastic band, unless a member's note says otherwise. The other hybrids are single points on HSE06's path, and the other functionals on r²SCAN's. Each member has its own lowest route, so the partner atoms can differ, as well as what the series changes. A route has a start and an end. Each is this route's own local minimum, with the reactants or the products side by side, and their lowest form can lie well under it. A site alone was relaxed once from the clean stack's structure, with no search for lower forms. Against 10 measured activation energies of H₂'s reaction with dangling bonds and of the H's loss, with zero-point terms, HSE06 was 0.35 eV off on average (16% of their size). That missed our marks, but beat predicting no change between like cases. The others' mean misses were: HISS 0.36 eV (17%), r²SCAN 0.39 eV (18%). At the Si and Ge of a channel, its barriers counted from H₂ in the gas were on average 0.33 eV too low (21%), and its energies to free an H atom 0.48 eV too high (18%). Some of the measured barriers count from H₂ dissolved in the oxide, which could move that first error by 0.1 eV (6%) either way. Those are all in Si, SiGe, SiC or SiO₂, and no other material's, passivant's or step's energy was checked."], "members": [{"member": "a dangling bond on Ge, backed by three Ge, at H101, 1.5 Å into the Ge from interface 2, Ge(001) under GeO₂", "note": "In r²SCAN another route's start, with the reactants placed otherwise, lies 0.17 eV under this one's, so the barrier from there is that much higher.", "HSE06": 1.65, "HISS": 1.8, "r²SCAN": 1.63, "r²SCAN+rVV10": 1.62, "RPBE": 1.52}, {"member": "a dangling bond on Ge, backed by three Ge, at H98, 0.9 Å into the Ge from interface 1, Ge(001) under GeO₂", "note": "In HSE06 an atom over 5 Å away moves by over 0.4 Å between the ends, so the energies may include a change in the stack itself.", "HSE06": 1.45, "HISS": 1.59, "r²SCAN": 1.42, "r²SCAN+rVV10": 1.4, "RPBE": 1.36}, {"member": "a dangling bond on Ge, backed by three O, at H104, 3.7 Å into the amorphous GeO₂ from interface 2, Ge(001) under GeO₂", "HSE06": 1.84, "HISS": 1.96, "r²SCAN": 1.73, "r²SCAN+rVV10": 1.71, "RPBE": 1.9}, {"member": "a dangling bond on Ge, backed by two Ge and one O, at H99, 0.9 Å into the Ge from interface 1, Ge(001) under GeO₂", "HSE06": 1.69, "HISS": 1.9, "r²SCAN": 1.65, "r²SCAN+rVV10": 1.64, "RPBE": 1.43}], "agreement": {"margin": 0.05, "all methods": {"on_each_member's_sign": {"agree": 4, "disagree": 0}, "on_each_pair's_order": {"agree": 5, "disagree": 1}}, "HISS against HSE06": {"on_each_member's_sign": {"agree": 4, "disagree": 0}, "on_each_pair's_order": {"agree": 5, "disagree": 0, "too_close_to_tell": 1}, "mean_difference": 0.155, "mean_absolute_difference_as_percent_of_the_mean_size": 9.4, "mean_absolute_difference_in_changes_between_members_as_percent_of_their_mean_size": 23.1}, "r²SCAN against HSE06": {"on_each_member's_sign": {"agree": 4, "disagree": 0}, "on_each_pair's_order": {"agree": 5, "disagree": 0, "too_close_to_tell": 1}, "mean_difference": -0.05, "mean_absolute_difference_as_percent_of_the_mean_size": 3.0, "mean_absolute_difference_in_changes_between_members_as_percent_of_their_mean_size": 23.1}, "r²SCAN+rVV10 against HSE06": {"on_each_member's_sign": {"agree": 4, "disagree": 0}, "on_each_pair's_order": {"agree": 5, "disagree": 0, "too_close_to_tell": 1}, "mean_difference": -0.065, "mean_absolute_difference_as_percent_of_the_mean_size": 3.9, "mean_absolute_difference_in_changes_between_members_as_percent_of_their_mean_size": 24.8}, "RPBE against HSE06": {"on_each_member's_sign": {"agree": 4, "disagree": 0}, "on_each_pair's_order": {"agree": 5, "disagree": 0, "too_close_to_tell": 1}, "mean_difference": -0.105, "mean_absolute_difference_as_percent_of_the_mean_size": 8.1, "mean_absolute_difference_in_changes_between_members_as_percent_of_their_mean_size": 82.6}}}, {"quantity": "the reaction energy, in eV", "methods_and_checks": ["Plane-wave PAW DFT, with waves that fade out about a cutoff of 510 eV and end at 561, the one k-point (¼, ¼, ¼) and 0.01 eV of Gaussian smearing. A learned potential proposed each route, and r²SCAN and HSE06 each relaxed its ends and its elastic band, unless a member's note says otherwise. The other hybrids are single points on HSE06's path, and the other functionals on r²SCAN's. Each member has its own lowest route, so the partner atoms can differ, as well as what the series changes. A route has a start and an end. Each is this route's own local minimum, with the reactants or the products side by side, and their lowest form can lie well under it. A site alone was relaxed once from the clean stack's structure, with no search for lower forms. Against 10 measured activation energies of H₂'s reaction with dangling bonds and of the H's loss, with zero-point terms, HSE06 was 0.35 eV off on average (16% of their size). That missed our marks, but beat predicting no change between like cases. The others' mean misses were: HISS 0.36 eV (17%), r²SCAN 0.39 eV (18%). At the Si and Ge of a channel, its barriers counted from H₂ in the gas were on average 0.33 eV too low (21%), and its energies to free an H atom 0.48 eV too high (18%). Some of the measured barriers count from H₂ dissolved in the oxide, which could move that first error by 0.1 eV (6%) either way. Those are all in Si, SiGe, SiC or SiO₂, and no other material's, passivant's or step's energy was checked."], "members": [{"member": "a dangling bond on Ge, backed by three Ge, at H101, 1.5 Å into the Ge from interface 2, Ge(001) under GeO₂", "note": "In r²SCAN another route's start, with the reactants placed otherwise, lies 0.17 eV under this one's, so the barrier from there is that much higher.", "HSE06": 0.13, "HISS": 0.13, "r²SCAN": 0.06, "r²SCAN+rVV10": 0.07, "RPBE": -0.03}, {"member": "a dangling bond on Ge, backed by three Ge, at H98, 0.9 Å into the Ge from interface 1, Ge(001) under GeO₂", "note": "In HSE06 an atom over 5 Å away moves by over 0.4 Å between the ends, so the energies may include a change in the stack itself.", "HSE06": 0.32, "HISS": 0.29, "r²SCAN": 0.28, "r²SCAN+rVV10": 0.3, "RPBE": 0.22}, {"member": "a dangling bond on Ge, backed by three O, at H104, 3.7 Å into the amorphous GeO₂ from interface 2, Ge(001) under GeO₂", "HSE06": 0.06, "HISS": 0.04, "r²SCAN": 0.09, "r²SCAN+rVV10": 0.12, "RPBE": -0.13}, {"member": "a dangling bond on Ge, backed by two Ge and one O, at H99, 0.9 Å into the Ge from interface 1, Ge(001) under GeO₂", "HSE06": 0.05, "HISS": 0.05, "r²SCAN": -0.08, "r²SCAN+rVV10": -0.09, "RPBE": -0.08}], "agreement": {"margin": 0.05, "all methods": {"on_each_member's_sign": {"agree": 1, "disagree": 1, "too_close_to_tell": 2}, "on_each_pair's_order": {"agree": 3, "disagree": 0, "too_close_to_tell": 3}}, "HISS against HSE06": {"on_each_member's_sign": {"agree": 2, "disagree": 0, "too_close_to_tell": 2}, "on_each_pair's_order": {"agree": 5, "disagree": 0, "too_close_to_tell": 1}, "mean_difference": -0.0125, "mean_absolute_difference_as_percent_of_the_mean_size": 8.9, "mean_absolute_difference_in_changes_between_members_as_percent_of_their_mean_size": 12.5}, "r²SCAN against HSE06": {"on_each_member's_sign": {"agree": 3, "disagree": 0, "too_close_to_tell": 1}, "on_each_pair's_order": {"agree": 4, "disagree": 0, "too_close_to_tell": 2}, "mean_difference": -0.0525, "mean_absolute_difference_as_percent_of_the_mean_size": 48.2, "mean_absolute_difference_in_changes_between_members_as_percent_of_their_mean_size": 58.0}, "r²SCAN+rVV10 against HSE06": {"on_each_member's_sign": {"agree": 3, "disagree": 0, "too_close_to_tell": 1}, "on_each_pair's_order": {"agree": 4, "disagree": 0, "too_close_to_tell": 2}, "mean_difference": -0.04, "mean_absolute_difference_as_percent_of_the_mean_size": 50.0, "mean_absolute_difference_in_changes_between_members_as_percent_of_their_mean_size": 72.7}, "RPBE against HSE06": {"on_each_member's_sign": {"agree": 1, "disagree": 1, "too_close_to_tell": 2}, "on_each_pair's_order": {"agree": 4, "disagree": 0, "too_close_to_tell": 2}, "mean_difference": -0.145, "mean_absolute_difference_as_percent_of_the_mean_size": 103.6, "mean_absolute_difference_in_changes_between_members_as_percent_of_their_mean_size": 34.1}}}, {"quantity": "the top's height over the separated reactants, with the site neutral, any molecule in the gas and any carrier at the band edge of Ge, in eV", "methods_and_checks": ["Plane-wave PAW DFT, with waves that fade out about a cutoff of 510 eV and end at 561, the one k-point (¼, ¼, ¼) and 0.01 eV of Gaussian smearing. A learned potential proposed each route, and r²SCAN and HSE06 each relaxed its ends and its elastic band, unless a member's note says otherwise. The other hybrids are single points on HSE06's path, and the other functionals on r²SCAN's. Each member has its own lowest route, so the partner atoms can differ, as well as what the series changes. A route has a start and an end. Each is this route's own local minimum, with the reactants or the products side by side, and their lowest form can lie well under it. A site alone was relaxed once from the clean stack's structure, with no search for lower forms. Against 10 measured activation energies of H₂'s reaction with dangling bonds and of the H's loss, with zero-point terms, HSE06 was 0.35 eV off on average (16% of their size). That missed our marks, but beat predicting no change between like cases. The others' mean misses were: HISS 0.36 eV (17%), r²SCAN 0.39 eV (18%). At the Si and Ge of a channel, its barriers counted from H₂ in the gas were on average 0.33 eV too low (21%), and its energies to free an H atom 0.48 eV too high (18%). Some of the measured barriers count from H₂ dissolved in the oxide, which could move that first error by 0.1 eV (6%) either way. Those are all in Si, SiGe, SiC or SiO₂, and no other material's, passivant's or step's energy was checked."], "members": [{"member": "a dangling bond on Ge, backed by three Ge, at H101, 1.5 Å into the Ge from interface 2, Ge(001) under GeO₂", "note": "In r²SCAN another route's start, with the reactants placed otherwise, lies 0.17 eV under this one's, so the barrier from there is that much higher.", "HSE06": 1.88, "HISS": 1.98, "r²SCAN": 1.56, "r²SCAN+rVV10": 1.39, "RPBE": 1.98}, {"member": "a dangling bond on Ge, backed by three Ge, at H98, 0.9 Å into the Ge from interface 1, Ge(001) under GeO₂", "note": "In HSE06 an atom over 5 Å away moves by over 0.4 Å between the ends, so the energies may include a change in the stack itself.", "HSE06": 1.78, "HISS": 1.88, "r²SCAN": 1.46, "r²SCAN+rVV10": 1.28, "RPBE": 1.89}, {"member": "a dangling bond on Ge, backed by three O, at H104, 3.7 Å into the amorphous GeO₂ from interface 2, Ge(001) under GeO₂", "HSE06": 1.66, "HISS": 1.7, "r²SCAN": 1.32, "r²SCAN+rVV10": 1.16, "RPBE": 1.92}, {"member": "a dangling bond on Ge, backed by two Ge and one O, at H99, 0.9 Å into the Ge from interface 1, Ge(001) under GeO₂", "HSE06": 1.77, "HISS": 1.93, "r²SCAN": 1.37, "r²SCAN+rVV10": 1.19, "RPBE": 1.78}], "agreement": {"margin": 0.05, "all methods": {"on_each_member's_sign": {"agree": 4, "disagree": 0}, "on_each_pair's_order": {"agree": 2, "disagree": 1, "too_close_to_tell": 3}}, "HISS against HSE06": {"on_each_member's_sign": {"agree": 4, "disagree": 0}, "on_each_pair's_order": {"agree": 4, "disagree": 0, "too_close_to_tell": 2}, "mean_difference": 0.1, "mean_absolute_difference_as_percent_of_the_mean_size": 5.6, "mean_absolute_difference_in_changes_between_members_as_percent_of_their_mean_size": 53.7}, "r²SCAN against HSE06": {"on_each_member's_sign": {"agree": 4, "disagree": 0}, "on_each_pair's_order": {"agree": 4, "disagree": 0, "too_close_to_tell": 2}, "mean_difference": -0.345, "mean_absolute_difference_as_percent_of_the_mean_size": 19.5, "mean_absolute_difference_in_changes_between_members_as_percent_of_their_mean_size": 38.8}, "r²SCAN+rVV10 against HSE06": {"on_each_member's_sign": {"agree": 4, "disagree": 0}, "on_each_pair's_order": {"agree": 4, "disagree": 0, "too_close_to_tell": 2}, "mean_difference": -0.518, "mean_absolute_difference_as_percent_of_the_mean_size": 29.2, "mean_absolute_difference_in_changes_between_members_as_percent_of_their_mean_size": 40.3}, "RPBE against HSE06": {"on_each_member's_sign": {"agree": 4, "disagree": 0}, "on_each_pair's_order": {"agree": 3, "disagree": 1, "too_close_to_tell": 2}, "mean_difference": 0.12, "mean_absolute_difference_as_percent_of_the_mean_size": 6.8, "mean_absolute_difference_in_changes_between_members_as_percent_of_their_mean_size": 113.4}}}, {"quantity": "the reaction energy between the separated reactants and products, in eV", "methods_and_checks": ["Plane-wave PAW DFT, with waves that fade out about a cutoff of 510 eV and end at 561, the one k-point (¼, ¼, ¼) and 0.01 eV of Gaussian smearing. A learned potential proposed each route, and r²SCAN and HSE06 each relaxed its ends and its elastic band, unless a member's note says otherwise. The other hybrids are single points on HSE06's path, and the other functionals on r²SCAN's. Each member has its own lowest route, so the partner atoms can differ, as well as what the series changes. A route has a start and an end. Each is this route's own local minimum, with the reactants or the products side by side, and their lowest form can lie well under it. A site alone was relaxed once from the clean stack's structure, with no search for lower forms. Against 10 measured activation energies of H₂'s reaction with dangling bonds and of the H's loss, with zero-point terms, HSE06 was 0.35 eV off on average (16% of their size). That missed our marks, but beat predicting no change between like cases. The others' mean misses were: HISS 0.36 eV (17%), r²SCAN 0.39 eV (18%). At the Si and Ge of a channel, its barriers counted from H₂ in the gas were on average 0.33 eV too low (21%), and its energies to free an H atom 0.48 eV too high (18%). Some of the measured barriers count from H₂ dissolved in the oxide, which could move that first error by 0.1 eV (6%) either way. Those are all in Si, SiGe, SiC or SiO₂, and no other material's, passivant's or step's energy was checked."], "members": [{"member": "a dangling bond on Ge, backed by three Ge, at H101, 1.5 Å into the Ge from interface 2, Ge(001) under GeO₂", "note": "In r²SCAN another route's start, with the reactants placed otherwise, lies 0.17 eV under this one's, so the barrier from there is that much higher.", "HSE06": -0.05, "HISS": -0.06, "r²SCAN": -0.28, "r²SCAN+rVV10": -0.34, "RPBE": -0.08}, {"member": "a dangling bond on Ge, backed by three Ge, at H98, 0.9 Å into the Ge from interface 1, Ge(001) under GeO₂", "note": "In HSE06 an atom over 5 Å away moves by over 0.4 Å between the ends, so the energies may include a change in the stack itself.", "HSE06": 0.16, "HISS": 0.15, "r²SCAN": -0.05, "r²SCAN+rVV10": -0.1, "RPBE": 0.18}, {"member": "a dangling bond on Ge, backed by three O, at H104, 3.7 Å into the amorphous GeO₂ from interface 2, Ge(001) under GeO₂", "HSE06": -0.17, "HISS": -0.23, "r²SCAN": -0.36, "r²SCAN+rVV10": -0.41, "RPBE": -0.06}, {"member": "a dangling bond on Ge, backed by two Ge and one O, at H99, 0.9 Å into the Ge from interface 1, Ge(001) under GeO₂", "HSE06": -0.15, "HISS": -0.16, "r²SCAN": -0.39, "r²SCAN+rVV10": -0.45, "RPBE": -0.12}], "agreement": {"margin": 0.05, "all methods": {"on_each_member's_sign": {"agree": 2, "disagree": 1, "too_close_to_tell": 1}, "on_each_pair's_order": {"agree": 3, "disagree": 1, "too_close_to_tell": 2}}, "HISS against HSE06": {"on_each_member's_sign": {"agree": 3, "disagree": 0, "too_close_to_tell": 1}, "on_each_pair's_order": {"agree": 5, "disagree": 0, "too_close_to_tell": 1}, "mean_difference": -0.0225, "mean_absolute_difference_as_percent_of_the_mean_size": 17.0, "mean_absolute_difference_in_changes_between_members_as_percent_of_their_mean_size": 13.8}, "r²SCAN against HSE06": {"on_each_member's_sign": {"agree": 2, "disagree": 0, "too_close_to_tell": 2}, "on_each_pair's_order": {"agree": 5, "disagree": 0, "too_close_to_tell": 1}, "mean_difference": -0.218, "mean_absolute_difference_as_percent_of_the_mean_size": 164.2, "mean_absolute_difference_in_changes_between_members_as_percent_of_their_mean_size": 15.6}, "r²SCAN+rVV10 against HSE06": {"on_each_member's_sign": {"agree": 2, "disagree": 1, "too_close_to_tell": 1}, "on_each_pair's_order": {"agree": 5, "disagree": 0, "too_close_to_tell": 1}, "mean_difference": -0.273, "mean_absolute_difference_as_percent_of_the_mean_size": 205.7, "mean_absolute_difference_in_changes_between_members_as_percent_of_their_mean_size": 19.3}, "RPBE against HSE06": {"on_each_member's_sign": {"agree": 3, "disagree": 0, "too_close_to_tell": 1}, "on_each_pair's_order": {"agree": 3, "disagree": 0, "too_close_to_tell": 3}, "mean_difference": 0.0325, "mean_absolute_difference_as_percent_of_the_mean_size": 35.8, "mean_absolute_difference_in_changes_between_members_as_percent_of_their_mean_size": 39.4}}}]}